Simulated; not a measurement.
{"formula": "Lu4Al2O9", "space_group": "P2_1/c", "property": "refractive index and optical absorption", "method": {"name": "r²SCAN by independent particles, moved to HSE06's gap, without excitons, local fields, phonons or spin–orbit coupling", "program": "dft", "known_error": "In our tests on 54 crystals with direct gaps over 1.2 eV, it missed the refractive index measured below the gap by 3% on average, while Abbe numbers were about a quarter too high, and absorption near the edge was often only half the measured."}, "notes": ["r²SCAN puts lutetium's filled 4f level too high, so it may form the valence top here or mix into it, where a real crystal's doesn't.", "The remaining notes are on the crystal's structure and ground state.", "The gap in r²SCAN is typically 20 to 30% too narrow, by our tests."], "caution": "Some of these results are doubtful; see the notes after them.", "values": {"refractive_index_at_long_wavelengths": 1.84, "electronic_permittivity": 3.38, "refractive_index_at_589_nm": 1.86, "refractive_index_at_589_nm_by_polarisation": {"at 7° from c": 1.85, "along b": 1.86, "nearly perpendicular to the bc plane": 1.87}, "birefringence_at_long_wavelengths": 0.02, "birefringence_at_589_nm": 0.021, "abbe_number": 53, "onset_of_direct_absorption_at_1_per_μm_eV": 5.83, "onset_above_band_gap_eV": 0.05, "onset_of_direct_absorption_at_10_per_μm_eV": 6.93, "direct_absorption_at_589_nm_per_μm": 0, "efficiency_of_an_ideal_solar_cell_0.5_μm_thick_by_direct_absorption_percent": 0.0}, "structure": {"cell": {"a": 7.185, "b": 10.267, "c": 11.034, "beta": 107.99}, "sites": [["Lu", "4e", 0.0216, 0.1012, 0.3037], ["Lu", "4e", 0.1598, 0.6208, 0.5816], ["Lu", "4e", 0.343, 0.1283, 0.9418], ["Lu", "4e", 0.4783, 0.6151, 0.2163], ["Al", "4e", 0.2147, 0.1728, 0.6272], ["Al", "4e", 0.3447, 0.67, 0.8895], ["O", "4e", 0.0706, 0.2333, 0.4812], ["O", "4e", 0.0781, 0.5079, 0.3924], ["O", "4e", 0.2043, 0.748, 0.2531], ["O", "4e", 0.2109, 0.0068, 0.6499], ["O", "4e", 0.2307, 0.2466, 0.2707], ["O", "4e", 0.3096, 0.5059, 0.849], ["O", "4e", 0.364, 0.7327, 0.0404], ["O", "4e", 0.4338, 0.2382, 0.6159], ["O", "4e", 0.437, 0.5071, 0.6102]], "relaxed_in": "r²SCAN", "starting_structure": "a calculated one from the Materials Project"}, "ground_state": {"method": "r²SCAN", "program": "dft", "energy_above_hull_meV_per_atom": 41, "magnetic_order": "none"}, "notes_on_the_results": {"notes": ["Every transition is moved up by 1.20 eV, which makes the least direct gap 5.79 eV, as in HSE06. That is also its band gap, to within 0.02 eV.", "The transition across r²SCAN's least direct gap, at Γ, is allowed: its Kane energy 2|p|²/m is 3.26 eV, as a mean over polarisations. That is summed over the 2 transitions within about 0.03 eV of the lowest. Another strong transition lies only 0.10 eV higher, and isn't counted.", "Some polarisation reaches 1 per μm at 5.80 eV, and at 5.90 eV all of them do, a spread of 0.10 eV. The first polarisation lies at 17° from a and the last along b, 90° apart.", "Up to 13 eV, the mean ε₂, smoothed by 0.1 eV, has a peak of 4.5 at 11.0 eV.", "Spin–orbit coupling, which is left out, narrows the band gap by 0.22 eV, and may move the onsets by as much.", "The onsets share the error of HSE06's gap. In our tests on crystals other than halides to which it gave 4 to 6 eV, HSE06 missed 14 measured band gaps by 0.4 eV on average, nearly always too narrow, and 28 edges of absorption by as much, either way."]}, "run_times": {"this_property": ["HSE06 single point with band energies (60 atoms, 6 k-points, bands at 8 k-points): 2.4 min on 32 vCPUs (Intel Xeon).", "r²SCAN single point with independent-particle optics (60 atoms, 24 k-points, 570 bands, k·p interpolation between the k-points): 2.6 min on 16 vCPUs (AMD EPYC).", "r²SCAN single point with independent-particle optics (60 atoms, 24 k-points, 1 k-point for the optics, 188 empty bands): 80 s on 16 vCPUs (AMD EPYC).", "Together these used 2.3 vCPU-hours."]}}